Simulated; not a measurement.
{"formula": "LaPdP", "space_group": "P6_3/mmc", "property": "phonon-limited electrical resistivity", "method": {"name": "Harmonic phonons and their coupling to the electrons by linear response in r²SCAN, without spin–orbit coupling, and then the Boltzmann equation, whose result our own script scales to the converged plasma energy", "program": "dft", "known_error": "In our tests it gave 0.35 to 1.6 times the measured resistivities of 37 compounds, and typically 0.85 times."}, "notes": ["The mesh of phonons stands for a supercell 13 Å wide. The electrons' smearing of 0.4 eV, with which the phonons were calculated, can hide a weak charge-density wave. For the sums over the Fermi surface, the phonons and their coupling were interpolated onto a much denser mesh.", "The resistivity that is given without an axis is the inverse of the conductivity's mean over directions, the mean free path is a mean too, and the plasma energy a root mean square.", "The wire is a square one along the best of three directions at right angles, whose walls scatter every electron diffusely. Wires in other directions may differ: in our two tests on cubic metals, they gave up to 7% more in NiAl, and about twice as much in ReO₃.", "In our tests on 20 superconductors, λ in r²SCAN was typically 1.5 times the value inferred from experiment."], "caution": "Some of these results are doubtful; see the notes after them.", "structure": {"cell": {"a": 4.277, "c": 8.005}, "sites": [["La", "2a", 0, 0, 0], ["Pd", "2c", "1/3", "2/3", 0.25], ["P", "2d", "1/3", "2/3", 0.75]], "relaxed_in": "r²SCAN", "starting_structure": "a calculated one from the Materials Project"}, "values": {"resistivity_300K_microohm_cm": 65, "resistivity_by_axis_300K_microohm_cm": {"a": 48, "c": 240}, "resistivity_rise_300K_percent_per_K": 0.36, "resistivity_77K_microohm_cm": 10, "resistivity_of_8nm_wire_along_best_of_three_axes_300K_microohm_cm": 100, "current_weighted_mean_free_path_300K_nm": 13, "drude_lifetime_300K_fs": 26, "electronic_thermal_conductivity_by_wiedemann_franz_300K_W_per_m_K": 11, "plasma_energy_eV": 1.7, "plasma_energy_by_axis_eV": {"a": 2.0, "c": 0.93}, "root_mean_square_fermi_speed_1e6_m_per_s": 0.4, "states_of_both_spins_at_fermi_level_per_eV_per_atom": 0.15, "electron_phonon_coupling_lambda": 0.16, "transport_electron_phonon_coupling": 0.17, "phonon_energy_below_which_half_of_the_transport_coupling_lies_meV": 18, "phonon_energy_below_which_half_of_the_resistivity_at_77K_lies_meV": 15}, "ground_state": {"method": "r²SCAN", "program": "dft", "energy_above_hull_meV_per_atom": 0, "magnetic_order": "none"}, "notes_on_the_results": {"notes": ["The density of states is averaged over much less than 0.1 eV, and a mean over that range differs from it.", "In μΩ cm, the resistivity is 1207 times the transport coupling, λ_tr, over the square of the plasma energy in eV, times 0.96 for how fully 300 K excites the phonons, and times 0.98 for the rest: the current favours the states that scatter least, and the bands change within kT of the Fermi level. The rise with temperature and the value at 77 K are by Ziman's formula, which at 77 K lay 10 to 80% above the full Boltzmann equation in our tests.", "The mean free path isn't scaled to the converged plasma energy, and its convergence with the mesh for the Fermi surface wasn't checked. With an eighth of the points on the mesh for the Fermi surface, the resistivity comes out 3% lower, and changes by up to 3% along single directions, and the wire's differs by 1%. The full mesh's density of states is within 3% of the converged one. The phonons' own mesh wasn't refined. At q = (0.5, 0, 0) and q = (0.5, 0, 0.5) in the reciprocal axes of the cell that is given, where a distortion would double the primitive cell, the phonons are merely interpolated, so an instability there could be missed."]}, "run_times": {"this_property": ["r²SCAN single point, 2 runs (6 atoms): 5 s (81 k-points) and 13 s (1,008 k-points) on 4 vCPUs (Intel Xeon).", "r²SCAN relaxation (6 atoms, 405 k-points, 4 steps): 11 s on 4 vCPUs (Intel Xeon).", "r²SCAN DFPT electron–phonon coupling with its ground state, Boltzmann resistivity and Eliashberg equations (6 atoms, 486 k-points, 18-point q-mesh, 9,216-point fine k- and q-mesh): 13 min on 60 vCPUs (Intel Xeon).", "Together these used 13 vCPU-hours."]}}